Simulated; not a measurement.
{"formula": "Ti2VO2(PO4)2", "space_group": "P2_1/c", "property": "band gap and magnetic moments under pressure", "method": {"name": "r²SCAN+U (U = 1.4 eV on Ti and 1 eV on V), from cells of slightly less and more volume with the shape and atoms relaxed, at 0 K", "program": "dft", "known_error": "In our tests of r²SCAN on nine mostly stiff crystals without moments, the gap's dE/d ln V was on average 1.0 eV from the measured one and its dE/dP 7 meV per GPa, though a soft crystal's error per GPa can be many times that, and those tests say nothing of a magnet's slopes."}, "notes": ["The remaining notes are on the crystal's structure and ground state.", "In our tests on oxides, the gap in r²SCAN with a U missed measured ones by 0.5 eV on average, and was about as often too wide as too narrow.", "r²SCAN+U can choose the wrong magnetic order, or give one to a crystal that really has none."], "caution": "The crystal's structure or ground state is in some doubt; see the notes after the results.", "values": {"gap_slope_with_pressure_meV_per_GPa": -11.9, "gap_slope_with_log_volume_eV": 1.23, "least_direct_gap_slope_with_log_volume_eV": 1.23, "log_moment_slope_with_log_volume": 0.23, "hydrostatic_bulk_modulus_GPa": 103}, "structure": {"cell": {"a": 7.377, "b": 7.442, "c": 7.334, "beta": 119.29}, "sites": [["Ti", "4e", 0.2658, 0.2239, 0.7901], ["V", "2a", 0, 0, 0], ["P", "4e", 0.2476, 0.6221, 0.9982], ["O", "4e", 0.0589, 0.7482, 0.909], ["O", "4e", 0.2224, 0.0041, 0.3201], ["O", "4e", 0.2309, 0.1621, 1.0026], ["O", "4e", 0.2598, 0.5101, 0.1786], ["O", "4e", 0.4419, 0.7374, 0.0744]], "relaxed_in": "r²SCAN+U (U = 1.4 eV on Ti and 1 eV on V)", "starting_structure": "a guess, made by putting other elements into another crystal's structure, and relaxing or resizing it with learned potentials"}, "ground_state": {"method": "r²SCAN+U", "program": "dft", "energy_above_hull_meV_per_atom": 0, "band_gap_eV": 0.97, "magnetic_order": "antiferromagnetic", "kind_of_order_is_decided_in_this_method": false}, "notes_on_the_results": {"notes": ["With 2% less and more volume (steps of 0.02 in ln V), and the shape and atoms relaxed, in the same magnetic order, the pressure changes by +2.13 and −1.99 GPa, which is a bulk modulus of 103 GPa. Each 1% of volume changes a by 0.21%, b by 0.38% and c by 0.52%, and the angles too.", "The r²SCAN+U gap changes by −21 meV when squeezed and by +29 meV when stretched, so dE/d ln V is 1.23 eV and dE/dP is −11.9 meV per GPa.", "The gap stays direct, so the least direct gap has nearly the same slope.", "The integral of the spin density's size, which is 0.20 μB per atom, changes by −0.43% when squeezed and by +0.49% when stretched, so d ln m/d ln V is 0.23.", "The remaining notes are on the crystal's structure and ground state.", "The magnetic order is undecided, since the lowest states are too close to rank with confidence.", "The gap depends on the order: in r²SCAN+U and on the same k-points, another state, with a net moment of 3.0 μB per formula unit, has a gap that is 0.06 eV narrower."]}, "run_times": {"this_property": ["r²SCAN+U relaxation in a fixed cell, 9 runs (30 atoms, 5×5×5 k-mesh, spin-polarised): from 1.8 min to 5.0 min (both of those: 6 steps) on 16 vCPUs, summing to 30 min.", "r²SCAN+U single point with band energies, 3 runs (30 atoms, 5×5×5 k-mesh, bands at 67 k-points, spin-polarised): 77 s to 2.4 min each on 16 vCPUs (Intel Xeon), summing to 5.0 min.", "Together these used 9.3 vCPU-hours."]}}